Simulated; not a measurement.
{"formula": "Sc2InGa2", "space_group": "P4/mbm", "property": "optical response and colour of a metal", "method": {"name": "r²SCAN", "program": "dft", "known_error": "In our tests on 21 metals, its reflectance near 633 nm missed the measured one by 4 percentage points in the median, but by 19 to 28 in copper, TiN and AuAl₂, and in an earlier test by 38 in VN."}, "notes": ["The spectrum is that of independent particles, without local fields or spin–orbit coupling. The free electrons' damping isn't calculated, but taken as 0.1 eV. The transitions between bands are smeared by 0.1 eV, and their lifetimes, which would smooth peaks and dips, are left out.", "A reflectance is a flat surface's at normal incidence, and the colour is that of its mirror reflection in daylight. They and ε are means over polarisations. The film is free-standing and has that mean ε, and the sunlight is AM1.5G. The sphere is far smaller than the wavelength, and a value for a range is a mean over photon energy. The dip is the lowest clear local minimum from 390 to 750 nm, and its place is only rough.", "The lowest plasmon is taken as the first energy at which ε₁ rises through zero with an ε₂ under 2, or under 5 if that zero is sharp. The strongest peak of energy loss can lie far higher. Over 8 eV ε₁ often grazes zero, so the plasmon can be many eV wide, and another zero could have counted. Its energy hasn't been tested against measurement."], "values": {"unscreened_plasma_energy_of_free_electrons_eV": 3.54, "least_unscreened_plasma_energy_over_polarisations_eV": 3.31, "polarisation_of_plasmon_and_onset": "none, as they are those of the mean ε", "lowest_plasmon_eV": 13.91, "interband_onset_eV": null, "reflectance_percent": {"450 nm": 51, "550 nm": 51, "633 nm": 50, "650 nm": 51}, "permittivity_at_633_nm": {"ε1": 2.0, "ε2": 19}, "dip_in_reflectance": {"wavelength_nm": 580, "reflectance_percent": 48}, "interband_ε2": {"0.5 eV": 39, "0.75 eV": 37, "1 eV": 35, "1.25 eV": 26, "1.5 eV": 20, "2 eV": 19, "3 eV": 14, "5 eV": 11}, "colour_CIELAB": {"L*": 76, "a*": -2, "b*": -1, "C*": 2}, "sunlight_absorbed_by_an_opaque_piece_percent": 45, "daylight_through_a_10_nm_film_percent": 23, "width_of_hyperbolic_range_eV": 0.0, "absorption_of_a_small_sphere_in_water_um2_per_um3": {"400 to 700 nm": 14, "700 to 1350 nm": 6.1}, "mean_interband_ε2_from_800_to_2500_nm": 31}, "structure": {"cell": {"a": 6.944, "c": 4.109}, "sites": [["Sc", "4g", 0.1712, 0.6712, 0], ["In", "2b", 0, 0, 0.5], ["Ga", "4h", 0.3742, 0.8742, 0.5]], "relaxed_in": "r²SCAN", "starting_structure": "a calculated one from the Alexandria database"}, "ground_state": {"method": "r²SCAN", "program": "dft", "energy_above_hull_meV_per_atom": 0, "magnetic_order": "none"}, "notes_on_the_results": {"notes": ["The free electrons' plasma energy is 3.54 eV (3.7 across c and 3.3 along c). The mean ε₁ first rises through zero at 0.74 eV, but with an ε₂ of 40 that is too damped to count as a plasmon. The lowest zero that is sharp, or has little loss, is the plasmon at 13.91 eV.", "The mean ε₂ of the transitions between bands is already over 1 at 0.3 eV, the lowest energy that is looked at, so no onset is given. A clear window, in which it stays under 1 just above the plasmon, is looked for only where the plasmon lies under 5 eV.", "At 633 nm, by axis, ε is 0.94 + 24i across c and 4.2 + 11i along c. Depending on the polarisation, it reflects 56% across c and 38% along c, a contrast of 18 points.", "The absorption of a small sphere of it in water has no strong, clear peak between 0.5 and 5 eV, but rises to 47 μm² per μm³ by 5 eV. The sphere's plasmon needs ε₁ near −3.5 and a small ε₂.", "From 2.32 eV to 3.89 eV, ε₁ is negative for one polarisation and positive for another, and that is the widest of several such stretches. But to count as hyperbolic it has to be larger in size than ε₂ in both, and no such range is 0.05 eV wide. Within that stretch it comes nearest at 2.68 eV, where ε is −5.8 + 17i across c and 5.7 + 12i along c."]}, "run_times": {"this_property": ["r²SCAN single point with independent-particle optics (10 atoms, 300 k-points, 150-point k-mesh for the optics, 140 bands, k·p interpolation between the k-points): 83 s on 4 vCPUs (AMD EPYC)."]}}